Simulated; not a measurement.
{"material": "amorphous Sm₀.₇Ba₀.₃O₁.₃₅ on GaN", "family": "amorphous insulators on GaN and silicon carbide", "design": {"channel": "GaN", "host": "Sm", "guest": "Ba", "share": 0.3, "nitrogen": 0}, "what": "one cell of amorphous Sm₀.₇Ba₀.₃O₁.₃₅", "formula": "Ba12Sm28O54", "method": "Quenched from the melt with the learned potential PET-MAD, which also gave the vibrations, and relaxed with its cell in r²SCAN (our DFT code). The gap with vibrations is from one snapshot, so its difference from the gap at rest is noisy. A gap is at Γ. It passes over one filled level for every 20 anions, and up to as many empty ones that are spread over fewer than ten atoms. The optical permittivity is from r²SCAN in VASP.", "check_against_measurements": {"summary": "Barriers for holes were compared with 18 photoemission values from three groups, mostly of simple oxides on GaN. A change of insulator within one group's values was 0.63 eV off, against 1.03 eV for predicting no change, but among the metal oxides alone it was hardly better than predicting no change. Barriers for electrons failed the same check (1.6 eV off, no better than no change), and oxynitrides, the interface's own dipole and the other properties are unchecked.", "properties": {"barrier for holes": {"bar": "missed, with an error in a change of 0.63 eV, where 0.5 was allowed and predicting no change gives 1.03", "least_change_taken_as_resolved": "0.65 eV"}}, "failed": {"barrier for electrons": "an error in a change of 1.63 eV, against a bar of 0.50 and 1.60 for predicting no change"}}, "known_limit": "Against 12 measured cases on GaN and SiC, ten of this method's conduction edges were within about 0.8 eV, as often high as low. MgO's was about 3 eV too low, and that of an oxide of Al and Ti 1.5 eV too high. So a change in the barrier for electrons between insulators was no better than predicting none. Where our DFT code holds a lanthanide's 4f shell in the core, it uses pslibrary's PAW files with an added f projector. That projector was set by agreement with VASP, so a repeat in VASP isn't wholly independent.", "caveats": ["The learned potential treated Sm as Y. DFT has Sm with its 4f shell in the core, so the edges leave out any 4f levels.", "By our own rule, a cell is partly crystallised if its cations' strongest Bragg peak is over half a perfect crystal's. Glassy ones have 0.15 to 0.4 of it, and some lie between.", "The hybrid's gaps of these glasses can miss those of real films by about 2 eV either way. Silica's is 9.9 eV against a measured 8.9 (Afanas'ev and Stesmans, 2000), and MgO's barriers on GaN are 2.3 eV for holes and 0.1 for electrons, against a measured 1.2 and 2.8 (Supardan and colleagues, 2019)."], "quench_ps": 13.8, "partly_crystallised": false, "density_g_cm3": 6.211, "optical_permittivity_zz": 3.724, "gap_ev": {"r2scan": 3.397, "hse06": 4.317, "dielectric_dependent_pbe0": 5.202, "dielectric_dependent_pbe0_with_vibrations": 5.096}, "cations": {"Ba": {"anions_around": 5.25, "median_bond_angstrom": 2.71}, "Sm": {"anions_around": 5.571, "median_bond_angstrom": 2.326}}, "largest_force_left_ev_angstrom": 0.037, "structure_from_learned_potential": {"lattice_angstrom": [[11.941, 0.0, 0.0], [0.0, 11.941, 0.0], [0.0, 0.0, 11.941]], "sites_fractional": [["O", 0.964, 0.6591, 0.7071], ["Ba", 0.6132, 0.841, 0.9734], ["Sm", 0.6361, 0.3845, 0.8307], ["Sm", 0.1682, 0.0852, 0.8491], ["Sm", 0.7398, 0.9619, 0.2862], ["Sm", 0.5872, 0.2544, 0.3499], ["O", 0.1768, 0.2226, 0.4709], ["O", 0.5067, 0.0634, 0.6423], ["Ba", 0.6587, 0.6543, 0.7112], ["O", 0.2081, 0.4149, 0.2886], ["Sm", 0.4347, 0.0998, 0.822], ["Sm", 0.889, 0.6915, 0.1734], ["Sm", 0.6893, 0.1006, 0.697], ["O", 0.9235, 0.2476, 0.0891], ["O", 0.7173, 0.9281, 0.643], ["Sm", 0.3494, 0.8051, 0.8069], ["O", 0.761, 0.9449, 0.1112], ["Ba", 0.6464, 0.6716, 0.3539], ["Sm", 0.616, 0.5423, 0.0694], ["O", 0.6816, 0.5633, 0.903], ["O", 0.3137, 0.1833, 0.957], ["O", 0.4225, 0.5056, 0.1029], ["O", 0.3054, 0.1997, 0.7156], ["Sm", 0.3978, 0.4644, 0.2839], ["Ba", 0.9689, 0.157, 0.4627], ["O", 0.9505, 0.7238, 0.0051], ["Sm", 0.2284, 0.3512, 0.7987], ["Sm", 0.4303, 0.3233, 0.0362], ["Ba", 0.9298, 0.607, 0.4952], ["O", 0.5058, 0.6665, 0.5296], ["O", 0.5704, 0.449, 0.3363], ["Sm", 0.2754, 0.2296, 0.318], ["O", 0.4823, 0.017, 0.9806], ["Ba", 0.2229, 0.0087, 0.5764], ["Ba", 0.9085, 0.5425, 0.8864], ["O", 0.8341, 0.1821, 0.6233], ["Sm", 0.9972, 0.8738, 0.3555], ["O", 0.9662, 0.3922, 0.4948], ["O", 0.7258, 0.5259, 0.5282], ["Sm", 0.9204, 0.2096, 0.7866], ["O", 0.2261, 0.6531, 0.1078], ["O", 0.1894, 0.4555, 0.6585], ["O", 0.6063, 0.0892, 0.2653], ["O", 0.6057, 0.3554, 0.0201], ["Sm", 0.117, 0.7819, 0.0275], ["Sm", 0.1402, 0.62, 0.7266], ["O", 0.7659, 0.2676, 0.3866], ["O", 0.0683, 0.7827, 0.2158], ["O", 0.3691, 0.4156, 0.8937], ["O", 0.9804, 0.5651, 0.2665], ["O", 0.1419, 0.4951, 0.8895], ["Sm", 0.3983, 0.7316, 0.1543], ["O", 0.8395, 0.787, 0.3304], ["Sm", 0.7861, 0.3513, 0.5538], ["Ba", 0.1115, 0.3201, 0.0719], ["O", 0.7724, 0.5559, 0.1528], ["O", 0.8048, 0.0883, 0.849], ["O", 0.0851, 0.2502, 0.8698], ["O", 0.9155, 0.0219, 0.3025], ["O", 0.1978, 0.7161, 0.8764], ["O", 0.5857, 0.2037, 0.8225], ["O", 0.8088, 0.3666, 0.7656], ["O", 0.2014, 0.1403, 0.1831], ["Ba", 0.8615, 0.3861, 0.2441], ["Sm", 0.4638, 0.9795, 0.338], ["O", 0.1573, 0.9658, 0.9967], ["Ba", 0.9602, 0.0452, 0.091], ["Ba", 0.6791, 0.1391, 0.0258], ["Sm", 0.3313, 0.7087, 0.4913], ["O", 0.0411, 0.9133, 0.5199], ["Sm", 0.4194, 0.2271, 0.5715], ["O", 0.5906, 0.2895, 0.5397], ["O", 0.2701, 0.7304, 0.66], ["O", 0.3739, 0.9086, 0.1962], ["Sm", 0.3007, 0.5728, 0.9614], ["O", 0.3719, 0.3879, 0.4706], ["O", 0.2982, 0.975, 0.7839], ["Sm", 0.5462, 0.8884, 0.5855], ["O", 0.6066, 0.8863, 0.3986], ["O", 0.4244, 0.2877, 0.2185], ["O", 0.1575, 0.6085, 0.4597], ["Sm", 0.154, 0.6075, 0.2737], ["O", 0.4135, 0.1417, 0.4114], ["Ba", 0.9223, 0.8929, 0.7014], ["O", 0.577, 0.7089, 0.1493], ["O", 0.5228, 0.8172, 0.7528], ["Sm", 0.5356, 0.478, 0.5295], ["O", 0.3774, 0.8868, 0.4792], ["O", 0.4132, 0.7256, 0.9665], ["Sm", 0.16, 0.4109, 0.4884], ["O", 0.3509, 0.6444, 0.3129], ["O", 0.0399, 0.0672, 0.7299], ["Sm", 0.3112, 0.0352, 0.0776], ["O", 0.5487, 0.4727, 0.7058]]}, "structure_after_r2scan": {"lattice_angstrom": [[11.776, 0.015, -0.129], [0.015, 12.166, -0.013], [-0.129, -0.013, 12.544]], "sites_fractional": [["O", 0.951, 0.6644, 0.7081], ["Ba", 0.6231, 0.8456, 0.9762], ["Sm", 0.6215, 0.3873, 0.8241], ["Sm", 0.1645, 0.0785, 0.853], ["Sm", 0.7347, 0.9604, 0.2816], ["Sm", 0.5837, 0.2518, 0.3564], ["O", 0.1836, 0.2242, 0.4779], ["O", 0.4926, 0.0638, 0.6371], ["Ba", 0.668, 0.6539, 0.711], ["O", 0.1973, 0.4142, 0.2847], ["Sm", 0.4365, 0.0937, 0.8196], ["Sm", 0.8694, 0.6948, 0.1688], ["Sm", 0.6818, 0.1167, 0.6766], ["O", 0.9323, 0.2442, 0.1062], ["O", 0.7168, 0.9453, 0.6199], ["Sm", 0.3584, 0.7965, 0.8087], ["O", 0.7677, 0.9516, 0.1098], ["Ba", 0.6409, 0.6762, 0.3678], ["Sm", 0.6262, 0.5395, 0.0585], ["O", 0.6799, 0.5632, 0.8943], ["O", 0.315, 0.1815, 0.9559], ["O", 0.4307, 0.5013, 0.1059], ["O", 0.2974, 0.1923, 0.7206], ["Sm", 0.3988, 0.4658, 0.2825], ["Ba", 0.9641, 0.1598, 0.4574], ["O", 0.9433, 0.7209, 0.0065], ["Sm", 0.2321, 0.3486, 0.8035], ["Sm", 0.4381, 0.3156, 0.041], ["Ba", 0.9289, 0.6167, 0.4981], ["O", 0.5058, 0.6786, 0.5356], ["O", 0.5751, 0.4492, 0.3435], ["Sm", 0.2659, 0.2318, 0.3156], ["O", 0.4942, 0.0181, 0.9795], ["Ba", 0.2137, 0.0077, 0.5878], ["Ba", 0.901, 0.5395, 0.9046], ["O", 0.8431, 0.188, 0.6117], ["Sm", 0.9979, 0.8639, 0.3601], ["O", 0.9655, 0.4019, 0.4908], ["O", 0.7238, 0.5381, 0.5315], ["Sm", 0.9213, 0.2128, 0.7751], ["O", 0.2329, 0.6511, 0.1117], ["O", 0.1851, 0.4536, 0.6642], ["O", 0.5966, 0.0867, 0.2726], ["O", 0.6162, 0.3496, 0.0143], ["Sm", 0.1159, 0.7805, 0.0311], ["Sm", 0.1314, 0.6179, 0.7386], ["O", 0.7708, 0.2683, 0.3898], ["O", 0.0601, 0.7799, 0.2103], ["O", 0.3838, 0.4122, 0.8971], ["O", 0.961, 0.5776, 0.2801], ["O", 0.1415, 0.492, 0.8939], ["Sm", 0.4154, 0.7267, 0.1577], ["O", 0.8304, 0.7879, 0.333], ["Sm", 0.788, 0.3606, 0.5529], ["Ba", 0.1139, 0.3165, 0.0651], ["O", 0.806, 0.5325, 0.1063], ["O", 0.802, 0.0895, 0.8289], ["O", 0.0837, 0.2486, 0.8737], ["O", 0.9192, 0.0171, 0.3106], ["O", 0.2013, 0.713, 0.8831], ["O", 0.5854, 0.2038, 0.8159], ["O", 0.7981, 0.3658, 0.7559], ["O", 0.1997, 0.1329, 0.1812], ["Ba", 0.8658, 0.3873, 0.2486], ["Sm", 0.4503, 0.9789, 0.3407], ["O", 0.1575, 0.9646, 0.0012], ["Ba", 0.9798, 0.0464, 0.1177], ["Ba", 0.6999, 0.1406, 0.0037], ["Sm", 0.3217, 0.7122, 0.4943], ["O", 0.0386, 0.9029, 0.5252], ["Sm", 0.4015, 0.2266, 0.5688], ["O", 0.5878, 0.2874, 0.5478], ["O", 0.2716, 0.7199, 0.6666], ["O", 0.3788, 0.9019, 0.1908], ["Sm", 0.3069, 0.5704, 0.9663], ["O", 0.3668, 0.393, 0.466], ["O", 0.2952, 0.9641, 0.7853], ["Sm", 0.5423, 0.8867, 0.5847], ["O", 0.596, 0.8815, 0.3951], ["O", 0.4214, 0.2873, 0.2209], ["O", 0.1533, 0.6113, 0.4517], ["Sm", 0.1456, 0.6059, 0.2706], ["O", 0.411, 0.1476, 0.4101], ["Ba", 0.9142, 0.8986, 0.6915], ["O", 0.6129, 0.7045, 0.1547], ["O", 0.5389, 0.824, 0.7572], ["Sm", 0.5284, 0.4848, 0.5316], ["O", 0.3606, 0.8909, 0.4806], ["O", 0.4299, 0.7207, 0.9731], ["Sm", 0.1602, 0.4163, 0.4927], ["O", 0.3617, 0.6483, 0.3164], ["O", 0.041, 0.0651, 0.7237], ["Sm", 0.3198, 0.0332, 0.0762], ["O", 0.5373, 0.4861, 0.7028]]}, "run_times": ["r²SCAN and HSE06 on the channel's crystal in our DFT code (4 atoms): 11 s on 16 vCPUs (Intel Xeon).", "melt, quench and vibrations of the glass with PET-MAD, 6 runs (94 atoms): 1,193 to 1,741 s each on 4 vCPUs (AMD EPYC, Intel Xeon).", "r²SCAN relaxation of the glass in our DFT code, 6 runs (94 atoms): 226 to 768 s each on 16 vCPUs (AMD EPYC, Intel Xeon).", "levels of the glass in our DFT code, once with HSE06 and twice with dielectric-dependent PBE0, 6 runs (94 atoms): 288 to 806 s each on 16 vCPUs (AMD EPYC, Intel Xeon).", "melt and quench of the insulator on the channel with PET-MAD, 10 runs (271 atoms): 1,012 to 1,721 s each on 16 vCPUs (AMD EPYC).", "r²SCAN relaxation of the stack in our DFT code, 10 runs (361 atoms): 541 to 1,032 s each on 16 vCPUs (AMD EPYC)."]}